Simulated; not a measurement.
{"formula": "AsI3F6", "space_group": "P-1", "property": "refractive index and optical absorption", "method": {"name": "r²SCAN+rVV10 by independent particles, moved to HSE06's gap, without excitons, local fields, phonons or spin–orbit coupling", "program": "dft", "known_error": "In our tests on three crystals of molecules or rare-gas atoms the refractive index was 6 to 9% too high, partly because their relaxed cells are denser than the measured ones."}, "notes": ["If p, d or f levels of I form a band edge, spin–orbit coupling mixes them, which can brighten a weak or forbidden transition, though not one that parity forbids, and can shrink the spread between polarisations.", "The onsets rest on HSE06's gap, which is too narrow in such crystals, and leave out excitons, which lower a real edge and so take back much of that error, or reverse it. In our two tests, that gap lay 0.3 and 0.4 eV above the measured edge of absorption.", "Coordinates of k are in the reciprocal axes of the conventional cell."], "caution": "Some of these results are doubtful; see the notes after them.", "values": {"refractive_index_at_long_wavelengths": 1.88, "electronic_permittivity": 3.58, "refractive_index_at_589_nm": 2.01, "refractive_index_at_589_nm_by_polarisation": {"at 49° from a": 1.68, "at 42° from b": 1.88, "at 32° from c": 2.48}, "birefringence_at_long_wavelengths": 0.562, "birefringence_at_589_nm": 0.793, "abbe_number": null, "onset_of_direct_absorption_at_1_per_μm_eV": 2.42, "onset_above_band_gap_eV": 0.1, "onset_of_direct_absorption_at_10_per_μm_eV": 3.16, "direct_absorption_at_589_nm_per_μm": 0, "efficiency_of_an_ideal_solar_cell_0.5_μm_thick_by_direct_absorption_percent": 13.5}, "structure": {"cell": {"a": 5.667, "b": 7.933, "c": 10.324, "alpha": 90.88, "beta": 77.01, "gamma": 78.87}, "sites": [["As", "2i", 0.0466, 0.2306, 0.1912], ["I", "2i", 0.2712, 0.2371, 0.5323], ["I", "2i", 0.3155, 0.159, 0.7797], ["I", "2i", 0.405, 0.6268, 0.166], ["F", "2i", 0.0259, 0.0425, 0.2756], ["F", "2i", 0.078, 0.4187, 0.1089], ["F", "2i", 0.1643, 0.8104, 0.8965], ["F", "2i", 0.1845, 0.6539, 0.6835], ["F", "2i", 0.2688, 0.269, 0.2772], ["F", "2i", 0.2873, 0.1135, 0.0681]], "relaxed_in": "r²SCAN+rVV10", "starting_structure": "a measured one from the Crystallography Open Database"}, "ground_state": {"method": "r²SCAN+rVV10", "program": "dft", "energy_above_hull_meV_per_atom": 6, "magnetic_order": "none"}, "notes_on_the_results": {"notes": ["Every transition is moved up by 0.78 eV, which makes the least direct gap 2.40 eV, as in HSE06. The band gap in HSE06 is 2.32 eV, and without phonons nothing is absorbed between the two.", "The transition across r²SCAN+rVV10's least direct gap, at the zone-boundary point k = (0.5, 0, 0.5), is forbidden or nearly so: its Kane energy 2|p|²/m is under 0.01 eV. The first transition at that point whose mean Kane energy is 1 eV or more lies 2.94 eV higher.", "Some polarisation reaches 1 per μm at 2.40 eV, and at 3.08 eV all of them do, a spread of 0.67 eV. The first polarisation lies at 35° from c and the last at 34° from b, 90° apart.", "Up to 9 eV, the mean ε₂, smoothed by 0.1 eV, has 5 peaks, of which the lowest in energy and the most prominent are 1.3 at 2.6 eV, 1.9 at 3.2 eV, 2.8 at 4.1 eV and 6.0 at 6.0 eV.", "The mean index rises by 0.1430 from 656 to 486 nm, for an Abbe number of 7.1, which doesn't count, since the crystal absorbs at or near those wavelengths.", "The mean indices, the absorption, its onsets and the efficiency are from n and k averaged over the three principal polarisations, whose permittivities are the eigenvalues of the complex tensor. The electronic permittivity is the mean of those eigenvalues in the static limit, and so needn't be the mean index squared.", "Sunlight (AM1.5G) offers 8.7 mA/cm² above the band gap of 2.32 eV, of which a film 500 nm thick on a mirror, with no reflection at its front, absorbs 7.3 by direct transitions. With only the radiative loss of a perfect absorber with that gap, a film's efficiency would be 13.5%.", "Spin–orbit coupling, which is left out, narrows the least direct gap by 0.06 eV, and may move the onsets by as much.", "The remaining notes are on the crystal's structure and ground state.", "Its volume ends 8% smaller than in the measured structure from which it began. The calculation leaves out thermal and zero-point expansion.", "In our tests on crystals of molecules, so narrow a gap in r²SCAN+rVV10 was typically 25 to 40% narrower than HSE06's, which may itself be too narrow."]}, "run_times": {"this_property": ["HSE06 single point with band energies (20 atoms, 24 k-points, bands at 7 k-points): 40 s on 32 vCPUs (Intel Xeon).", "r²SCAN+rVV10 single point with independent-particle optics (20 atoms, 48 k-points, 24-point k-mesh for the optics, 191 bands, k·p interpolation between the k-points): 42 s on 16 vCPUs (Intel Xeon).", "r²SCAN+rVV10 single point with independent-particle optics (20 atoms, 48 k-points, 1 k-point for the optics, 34 empty bands): 20 s on 16 vCPUs (Intel Xeon).", "Together these used 38 vCPU-minutes."]}}